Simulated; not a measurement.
{"formula": "RhS2O6F2", "space_group": "P-1", "property": "Bader charges", "method": {"name": "r²SCAN+rVV10, with Bader's analysis of the density", "program": "our DFT code", "known_error": "In our tests on over 100 crystals, our DFT code's and VASP's mean charges of an element differed by 0.01 e in the median, and by about 0.3 e at most, in perchlorates, where our DFT code's match a calculation with all the electrons."}, "notes": ["A Bader charge is not an oxidation state: in a salt it's usually smaller, and in an alloy it also counts how the atoms share the space.", "Our own script averages the atoms' charges, and gives any maximum of the density on a bond between two like atoms of a non-metal or metalloid to those atoms.", "The remaining notes are on the crystal's structure and ground state.", "Without a U, the gap in r²SCAN+rVV10 of a compound with moments on an open d shell can be several times too narrow.", "r²SCAN+rVV10 can choose the wrong magnetic order, or give one to a crystal that really has none."], "caution": "The crystal's structure or ground state is in some doubt; see the notes after the results.", "structure": {"cell": {"a": 4.813, "b": 4.977, "c": 6.914, "alpha": 92.56, "beta": 90.91, "gamma": 118.11}, "sites": [["Rh", "1a", 0, 0, 0], ["S", "2i", 0.3414, 0.6764, 0.7635], ["O", "2i", 0.0557, 0.6893, 0.8179], ["O", "2i", 0.34, 0.3943, 0.7989], ["O", "2i", 0.3688, 0.0438, 0.1801], ["F", "2i", 0.3284, 0.6851, 0.5387]], "relaxed_in": "r²SCAN+rVV10", "starting_structure": "a calculated one from the Alexandria database"}, "values": {"mean_charges_e": {"Rh": 1.27, "S": 4.07, "O": -1.33, "F": -0.72}, "mean_basin_volumes_Å3": {"Rh": 14.5, "S": 3.7, "O": 14.7, "F": 14.7}}, "ground_state": {"method": "r²SCAN+rVV10", "program": "our DFT code", "energy_above_hull_meV_per_atom": 46, "magnetic_order": "antiferromagnetic", "kind_of_order_is_decided_in_this_method": false}, "notes_on_the_results": {"notes": ["The basins leave out 4% of the cell, where the density is under 0.001 electrons per bohr³.", "The remaining notes are on the crystal's structure and ground state.", "The crystal's relaxation began in space group P-3 with 11 atoms in the primitive cell, and didn't keep that symmetry.", "The magnetic order is undecided, since the lowest states are too close to rank with confidence.", "The ground state leaves out spin–orbit coupling, which is strong on Rh, and can change or remove the moments, and with them the order and any gap."]}, "run_times": {"this_property": ["Our DFT code, r²SCAN+rVV10 single point with Bader charges (22 atoms, 144 k-points, spin-polarised): 68 s on 16 vCPUs (AMD EPYC)."]}}